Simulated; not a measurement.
{"formula": "NiAuSe2", "space_group": "P6_3/mmc", "property": "optical response and colour of a metal", "method": {"name": "r²SCAN", "program": "dft", "known_error": "In our tests on 21 metals, its reflectance near 633 nm missed the measured one by 4 percentage points in the median, but by 19 to 28 in copper, TiN and AuAl₂, and in an earlier test by 38 in VN."}, "notes": ["The spectrum is that of independent particles, without local fields or spin–orbit coupling. The free electrons' damping isn't calculated, but taken as 0.1 eV. The transitions between bands are smeared by 0.1 eV, and their lifetimes, which would smooth peaks and dips, are left out.", "A reflectance is a flat surface's at normal incidence, and the colour is that of its mirror reflection in daylight. They and ε are means over polarisations. The film is free-standing and has that mean ε, and the sunlight is AM1.5G. The sphere is far smaller than the wavelength, and a value for a range is a mean over photon energy. The dip is the lowest clear local minimum from 390 to 750 nm, and its place is only rough.", "r²SCAN puts the filled d bands of Au too high, so any transitions from them begin too low, in a true metal by some tenths of an eV. These are the figures of the magnetic order that is given, and can change much with that order. The plasma energy and colour can be far off if the moments are false.", "The lowest plasmon is taken as the first energy at which ε₁ rises through zero with an ε₂ under 2, or under 5 if that zero is sharp. The strongest peak of energy loss can lie far higher. Over 8 eV ε₁ often grazes zero, so the plasmon can be many eV wide, and another zero could have counted. Its energy hasn't been tested against measurement.", "The remaining notes are on the crystal's structure and ground state.", "Without a U, r²SCAN can turn an insulating sulfide or selenide with moments into a metal, as r²SCAN did GaV₄S₈ in our tests, though most such metals had no gap in HSE06 either.", "r²SCAN can give a metal moments that are too large, or that the real one lacks, and can choose the wrong order."], "values": {"unscreened_plasma_energy_of_free_electrons_eV": 2.81, "least_unscreened_plasma_energy_over_polarisations_eV": 1.08, "polarisation_of_plasmon_and_onset": "across c", "lowest_plasmon_eV": 18.39, "interband_onset_eV": null, "reflectance_percent": {"450 nm": 32, "550 nm": 42, "633 nm": 35, "650 nm": 33}, "permittivity_at_633_nm": {"ε1": 8.5, "ε2": 9.1}, "dip_in_reflectance": {"wavelength_nm": 670, "reflectance_percent": 31}, "interband_ε2": {"0.5 eV": 8.7, "0.75 eV": 6.4, "1 eV": 18, "1.25 eV": 25, "1.5 eV": 12, "2 eV": 10, "3 eV": 9.3, "5 eV": 7.2}, "colour_CIELAB": {"L*": 70, "a*": -8, "b*": 9, "C*": 12}, "sunlight_absorbed_by_an_opaque_piece_percent": 57, "daylight_through_a_10_nm_film_percent": 35, "width_of_hyperbolic_range_eV": 0.36, "absorption_of_a_small_sphere_in_water_um2_per_um3": {"400 to 700 nm": 16, "700 to 1350 nm": 8.4}, "mean_interband_ε2_from_800_to_2500_nm": 15}, "structure": {"cell": {"a": 3.578, "c": 14.746}, "sites": [["Ni", "2a", 0, 0, 0], ["Au", "2c", "1/3", "2/3", 0.25], ["Se", "4f", "1/3", "2/3", 0.086]], "relaxed_in": "r²SCAN", "starting_structure": "a calculated one from the Alexandria database"}, "ground_state": {"method": "r²SCAN", "program": "dft", "energy_above_hull_meV_per_atom": 20, "magnetic_order": "antiferromagnetic"}, "notes_on_the_results": {"notes": ["The free electrons' plasma energy is 2.81 eV (3.3 across c and 1.1 along c). The plasmon is given for light polarised across c, where the crystal conducts best. That polarisation's ε₁ first rises through zero at 0.96 eV, but with an ε₂ of 9.4 that is too damped to count as a plasmon. The lowest zero that is sharp, or has little loss, is the plasmon at 18.39 eV.", "Up to 8 eV, the mean ε₂ of the transitions between bands has local peaks of 34 at 1.2 eV, 13 at 2.2 eV and 12 at 4.1 eV. For light polarised across c, the ε₂ of the transitions between bands is already over 1 at 0.3 eV, the lowest energy that is looked at, so no onset is given. A clear window, in which it stays under 1 just above the plasmon, is looked for only where the plasmon lies under 5 eV.", "Between 0.5 and 5 eV, a small sphere of it in water absorbs with its most prominent peak at 1.67 eV, where its cross-section for each volume is 13 μm² per μm³ and ε is 0.31 + 8.8i for the polarisation that absorbs most. By 5 eV that cross-section has risen further, to 58. The sphere's plasmon needs ε₁ near −3.5 and a small ε₂.", "From 0.3 eV, the lowest energy that is looked at, to 0.66 eV the crystal is hyperbolic: ε₁ is negative for one polarisation and positive for another, and in both larger in size than ε₂. The loss matters least at 0.30 eV, where ε is −96 + 54i across c and 18 + 4.4i along c. Its upper end is set by the negative ε₁, and just beyond it ε is −12 + 12i across c."]}, "run_times": {"this_property": ["r²SCAN single point with independent-particle optics (8 atoms, 784 k-points, 128 bands, k·p interpolation between the k-points, spin-polarised): 75 s on 16 vCPUs (Intel Xeon)."]}}